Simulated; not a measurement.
{"series": "Wet etching by water, with 3 further water molecules: Ge(GeH₃)–H, with H or OH on the centre", "what_changes": "the number of OH groups on the centre", "about": "These values are gathered from the members' own records, and the series may have further members that aren't given here. A pair of members is compared in the methods that have both. The methods disagree on it if two put it in opposite orders, each by more than any stated margin, and it's otherwise too close to tell if one is within that margin. Signs are counted likewise. A percentage is null where the mean size is within the margin. Agreement between methods doesn't show that they're right.", "quantities": [{"quantity": "the free-energy barrier at 25 °C, in kJ/mol, as the largest rise from the separate reactants, their complex or an intermediate", "methods_and_checks": ["Each cluster is a free molecule, whose name gives the bond that breaks after a dash, or as atoms 1 and 2 of its SMILES, and one step's rate isn't a film's etch rate. The functionals' values are def2-TZVPD single points by PySCF 2.15.1, in SMD water unless another continuum is named, on B3LYP-D4's structures, which a learned potential proposed, and with B3LYP-D4's vibrations. Any CCSD(T) is Psi4 1.11's DLPNO, with MP2's correction to the basis limit and ωB97M-V's solvation. The separate reactants are the cluster alone, and the etchant with its waters, each at 1 mol/L but for water, which is pure. Every method's barrier is along the path whose top is the lowest found by ωB97M-V, though it may start from a minimum beside that path, and every method's highest free energy is on that same path, which needn't be the lowest by the other methods. These calculations missed their check against measurements. ωB97M-V's barriers are 13 kJ/mol (17%) off on average for molecules in water, and order 49 of 53 clearly different pairs rightly, but its differences are about as far off as the measured ones are large. Against films' etch rates it's 27 kJ/mol (30%) off for Si, Ge and their compounds, and 44 (54%) too low for metals' oxides. It orders only 24 of 35 clear pairs of films rightly, and wrongly makes nitride faster than silica in dilute HF, and Ge slower than Si in H₂O₂."], "members": [{"member": "GeH₂(GeH₃)–H", "note": "Direct.", "ωB97M-V": 189.3, "PBE0-D3(BJ)": 177.7, "r²SCAN-D4": 167.7, "LC-ωPBE-D3(BJ)": 189.8, "ωB97M-V in C-PCM": 200.4}, {"member": "GeH(GeH₃)(OH)–H", "note": "Direct.", "ωB97M-V": 163.2, "PBE0-D3(BJ)": 150.5, "r²SCAN-D4": 137.0, "LC-ωPBE-D3(BJ)": 163.3, "ωB97M-V in C-PCM": 174.2}, {"member": "Ge(GeH₃)(OH)₂–H", "note": "Associative.", "ωB97M-V": 148.1, "PBE0-D3(BJ)": 134.3, "r²SCAN-D4": 117.2, "LC-ωPBE-D3(BJ)": 151.4, "ωB97M-V in C-PCM": 144.2}], "agreement": {"margin": 4.0, "all methods": {"on_each_member's_sign": {"agree": 3, "disagree": 0}, "on_each_pair's_order": {"agree": 3, "disagree": 0}}, "PBE0-D3(BJ) against ωB97M-V": {"on_each_member's_sign": {"agree": 3, "disagree": 0}, "on_each_pair's_order": {"agree": 3, "disagree": 0}, "mean_difference": -12.7, "mean_absolute_difference_as_percent_of_the_mean_size": 7.6, "mean_absolute_difference_in_changes_between_members_as_percent_of_their_mean_size": 5.3}, "r²SCAN-D4 against ωB97M-V": {"on_each_member's_sign": {"agree": 3, "disagree": 0}, "on_each_pair's_order": {"agree": 3, "disagree": 0}, "mean_difference": -26.2, "mean_absolute_difference_as_percent_of_the_mean_size": 15.7, "mean_absolute_difference_in_changes_between_members_as_percent_of_their_mean_size": 22.6}, "LC-ωPBE-D3(BJ) against ωB97M-V": {"on_each_member's_sign": {"agree": 3, "disagree": 0}, "on_each_pair's_order": {"agree": 3, "disagree": 0}, "mean_difference": 1.3, "mean_absolute_difference_as_percent_of_the_mean_size": 0.8, "mean_absolute_difference_in_changes_between_members_as_percent_of_their_mean_size": 7.8}, "ωB97M-V in C-PCM against ωB97M-V": {"on_each_member's_sign": {"agree": 3, "disagree": 0}, "on_each_pair's_order": {"agree": 3, "disagree": 0}, "mean_difference": 6.07, "mean_absolute_difference_as_percent_of_the_mean_size": 5.2, "mean_absolute_difference_in_changes_between_members_as_percent_of_their_mean_size": 36.4}}}, {"quantity": "the path's highest free energy above the separate reactants at 25 °C, in kJ/mol", "methods_and_checks": ["Each cluster is a free molecule, whose name gives the bond that breaks after a dash, or as atoms 1 and 2 of its SMILES, and one step's rate isn't a film's etch rate. The functionals' values are def2-TZVPD single points by PySCF 2.15.1, in SMD water unless another continuum is named, on B3LYP-D4's structures, which a learned potential proposed, and with B3LYP-D4's vibrations. Any CCSD(T) is Psi4 1.11's DLPNO, with MP2's correction to the basis limit and ωB97M-V's solvation. The separate reactants are the cluster alone, and the etchant with its waters, each at 1 mol/L but for water, which is pure. Every method's barrier is along the path whose top is the lowest found by ωB97M-V, though it may start from a minimum beside that path, and every method's highest free energy is on that same path, which needn't be the lowest by the other methods. These calculations missed their check against measurements. ωB97M-V's barriers are 13 kJ/mol (17%) off on average for molecules in water, and order 49 of 53 clearly different pairs rightly, but its differences are about as far off as the measured ones are large. Against films' etch rates it's 27 kJ/mol (30%) off for Si, Ge and their compounds, and 44 (54%) too low for metals' oxides. It orders only 24 of 35 clear pairs of films rightly, and wrongly makes nitride faster than silica in dilute HF, and Ge slower than Si in H₂O₂."], "members": [{"member": "GeH₂(GeH₃)–H", "ωB97M-V": 189.3, "PBE0-D3(BJ)": 177.7, "r²SCAN-D4": 167.7, "LC-ωPBE-D3(BJ)": 189.8, "ωB97M-V in C-PCM": 200.4}, {"member": "GeH(GeH₃)(OH)–H", "ωB97M-V": 163.2, "PBE0-D3(BJ)": 150.5, "r²SCAN-D4": 137.0, "LC-ωPBE-D3(BJ)": 163.3, "ωB97M-V in C-PCM": 174.2}, {"member": "Ge(GeH₃)(OH)₂–H", "ωB97M-V": 148.1, "PBE0-D3(BJ)": 134.3, "r²SCAN-D4": 117.2, "LC-ωPBE-D3(BJ)": 151.4, "ωB97M-V in C-PCM": 144.2}], "agreement": {"margin": 4.0, "all methods": {"on_each_member's_sign": {"agree": 3, "disagree": 0}, "on_each_pair's_order": {"agree": 3, "disagree": 0}}, "PBE0-D3(BJ) against ωB97M-V": {"on_each_member's_sign": {"agree": 3, "disagree": 0}, "on_each_pair's_order": {"agree": 3, "disagree": 0}, "mean_difference": -12.7, "mean_absolute_difference_as_percent_of_the_mean_size": 7.6, "mean_absolute_difference_in_changes_between_members_as_percent_of_their_mean_size": 5.3}, "r²SCAN-D4 against ωB97M-V": {"on_each_member's_sign": {"agree": 3, "disagree": 0}, "on_each_pair's_order": {"agree": 3, "disagree": 0}, "mean_difference": -26.2, "mean_absolute_difference_as_percent_of_the_mean_size": 15.7, "mean_absolute_difference_in_changes_between_members_as_percent_of_their_mean_size": 22.6}, "LC-ωPBE-D3(BJ) against ωB97M-V": {"on_each_member's_sign": {"agree": 3, "disagree": 0}, "on_each_pair's_order": {"agree": 3, "disagree": 0}, "mean_difference": 1.3, "mean_absolute_difference_as_percent_of_the_mean_size": 0.8, "mean_absolute_difference_in_changes_between_members_as_percent_of_their_mean_size": 7.8}, "ωB97M-V in C-PCM against ωB97M-V": {"on_each_member's_sign": {"agree": 3, "disagree": 0}, "on_each_pair's_order": {"agree": 3, "disagree": 0}, "mean_difference": 6.07, "mean_absolute_difference_as_percent_of_the_mean_size": 5.2, "mean_absolute_difference_in_changes_between_members_as_percent_of_their_mean_size": 36.4}}}, {"quantity": "the free energy of the whole reaction with the neutral reagent, between separate molecules with no explicit water at 25 °C, in kJ/mol", "methods_and_checks": ["Each cluster is a free molecule, whose name gives the bond that breaks after a dash, or as atoms 1 and 2 of its SMILES, and one step's rate isn't a film's etch rate. The functionals' values are def2-TZVPD single points by PySCF 2.15.1, in SMD water unless another continuum is named, on B3LYP-D4's structures, which a learned potential proposed, and with B3LYP-D4's vibrations. Any CCSD(T) is Psi4 1.11's DLPNO, with MP2's correction to the basis limit and ωB97M-V's solvation. The separate reactants are the cluster alone, and the etchant with its waters, each at 1 mol/L but for water, which is pure.", "Against eight measured equilibria, ωB97M-V's net reactions are 28 kJ/mol (109%) too favourable for the four in which HF replaces a borate's OH, and 6 (47%) off on average for the rest."], "members": [{"member": "GeH₂(GeH₃)–H", "ωB97M-V": 4.1, "PBE0-D3(BJ)": 9.6, "r²SCAN-D4": -0.1, "LC-ωPBE-D3(BJ)": 8.1, "CCSD(T)": 7.4, "ωB97M-V in C-PCM": 2.5}, {"member": "GeH(GeH₃)(OH)–H", "ωB97M-V": -20.8, "PBE0-D3(BJ)": -15.1, "r²SCAN-D4": -26.6, "LC-ωPBE-D3(BJ)": -16.9, "CCSD(T)": -18.1, "ωB97M-V in C-PCM": -23.1}, {"member": "Ge(GeH₃)(OH)₂–H", "ωB97M-V": -26.3, "PBE0-D3(BJ)": -20.5, "r²SCAN-D4": -33.1, "LC-ωPBE-D3(BJ)": -21.9, "CCSD(T)": -24.6, "ωB97M-V in C-PCM": -30.2}], "agreement": {"margin": 4.0, "all methods": {"on_each_member's_sign": {"agree": 2, "disagree": 0, "too_close_to_tell": 1}, "on_each_pair's_order": {"agree": 3, "disagree": 0}}, "PBE0-D3(BJ) against ωB97M-V": {"on_each_member's_sign": {"agree": 3, "disagree": 0}, "on_each_pair's_order": {"agree": 3, "disagree": 0}, "mean_difference": 5.67, "mean_absolute_difference_as_percent_of_the_mean_size": 33.2, "mean_absolute_difference_in_changes_between_members_as_percent_of_their_mean_size": 1.0}, "r²SCAN-D4 against ωB97M-V": {"on_each_member's_sign": {"agree": 2, "disagree": 0, "too_close_to_tell": 1}, "on_each_pair's_order": {"agree": 3, "disagree": 0}, "mean_difference": -5.6, "mean_absolute_difference_as_percent_of_the_mean_size": 32.8, "mean_absolute_difference_in_changes_between_members_as_percent_of_their_mean_size": 8.6}, "LC-ωPBE-D3(BJ) against ωB97M-V": {"on_each_member's_sign": {"agree": 3, "disagree": 0}, "on_each_pair's_order": {"agree": 3, "disagree": 0}, "mean_difference": 4.1, "mean_absolute_difference_as_percent_of_the_mean_size": 24.0, "mean_absolute_difference_in_changes_between_members_as_percent_of_their_mean_size": 1.6}, "CCSD(T) against ωB97M-V": {"on_each_member's_sign": {"agree": 3, "disagree": 0}, "on_each_pair's_order": {"agree": 3, "disagree": 0}, "mean_difference": 2.57, "mean_absolute_difference_as_percent_of_the_mean_size": 15.0, "mean_absolute_difference_in_changes_between_members_as_percent_of_their_mean_size": 5.3}, "ωB97M-V in C-PCM against ωB97M-V": {"on_each_member's_sign": {"agree": 2, "disagree": 0, "too_close_to_tell": 1}, "on_each_pair's_order": {"agree": 3, "disagree": 0}, "mean_difference": -2.6, "mean_absolute_difference_as_percent_of_the_mean_size": 15.2, "mean_absolute_difference_in_changes_between_members_as_percent_of_their_mean_size": 7.6}}}]}